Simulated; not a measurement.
{"formula": "MgSn3Br2Cl6", "space_group": "C2/m", "property": "orbital make-up of the electronic states", "method": {"name": "r²SCAN+rVV10, with Löwdin's projections of the states", "program": "our DFT code", "known_error": "In our tests on 61 crystals, our DFT code and VASP agreed within 0.05 eV on a centre and 1 point on a share nine times in ten, but another choice of orbitals often changes a share by 10 to 60% of itself, and typically moves a centre by 0.1 eV, or by 0.3 for an early metal's d and 0.7 for a metal's p."}, "notes": ["Our DFT code projects the states on free atoms' orbitals, made orthogonal by Löwdin's method, and our own script averages over energy, so counts and shares are approximate.", "A shell's centre is the mean energy of the middle 80% of its filled states, over all its element's atoms, and its marks are the means around their 10% and 90% points. Its count includes its share of the bonds, so a formally empty shell has one too.", "Energies are from the valence-band top, and states are counted down to −17 eV. A shell may have gaps between its marks, so its centre is a mean and needn't be a level. Weight in a distant band can pull a mark far out, and the centre too.", "The shares of the highest filled and the lowest empty state are means over any states that are degenerate with them. Those within 0.3 eV can differ, since a flatter band nearby can outweigh that state.", "The rest of the states lies in shells that aren't named, such as most elements' outer s, or in no orbital, as between the atoms. Most metals' empty p shells aren't projected on, so their neighbours' counts and shares take in part of that weight.", "These states are calculated without spin–orbit coupling, which would split Br 4p and Sn 5p.", "The remaining notes are on the crystal's structure and ground state.", "The gap of a halide in r²SCAN+rVV10 is typically 25 to 35% too narrow, by our tests."], "structure": {"cell": {"a": 14.217, "b": 7.871, "c": 6.203, "beta": 92.76}, "sites": [["Mg", "2a", 0, 0, 0], ["Sn", "2d", 0, 0.5, 0.5], ["Sn", "4e", 0.25, 0.25, 0], ["Br", "4i", 0.3152, 0, 0.6866], ["Cl", "4i", 0.1485, 0, 0.2284], ["Cl", "8j", 0.072, 0.2318, 0.7716]], "relaxed_in": "r²SCAN+rVV10", "starting_structure": "a calculated one from the Alexandria database"}, "values": {"filled_shells": {"Sn 5s": {"electrons_per_atom": 2.0, "centre_eV": -4.98, "lower_mark_eV": -7.7, "upper_mark_eV": -0.5}, "Sn 5p": {"electrons_per_atom": 1.3, "centre_eV": null, "lower_mark_eV": null, "upper_mark_eV": -2.6}, "Br 4p": {"electrons_per_atom": 5.3, "centre_eV": -2.55, "lower_mark_eV": -4.7, "upper_mark_eV": -0.8}, "Cl 3p": {"electrons_per_atom": 5.5, "centre_eV": -2.99, "lower_mark_eV": -4.7, "upper_mark_eV": -1.6}}, "shares_within_0.3_eV_of_the_valence_band_top_percent": {"Sn 5s": 33, "Cl 3p": 32, "Br 4p": 31, "Sn 5p": 2, "the rest": 2}, "shares_within_0.3_eV_of_the_conduction_band_bottom_percent": {"Sn 5p": 70, "Cl 3p": 13, "Br 4p": 6, "the rest": 12}, "shares_of_the_highest_filled_state_percent": {"Cl 3p": 35, "Sn 5s": 35, "Br 4p": 28, "Sn 5p": 1, "the rest": 1}, "shares_of_the_lowest_empty_state_percent": {"Sn 5p": 69, "Cl 3p": 14, "Br 4p": 5, "the rest": 12}}, "ground_state": {"method": "r²SCAN+rVV10", "program": "our DFT code", "energy_above_hull_meV_per_atom": 85, "magnetic_order": "none"}, "notes_on_the_results": {"notes": ["Part of Sn 5p lies far down, among the s bands, which pull its lower mark down to −15.1 eV, and can pull its centre too, which comes out at −5.17 eV, so neither is given as a value."]}, "run_times": {"this_property": ["Our DFT code, r²SCAN+rVV10 single point with density of states (12 atoms, 4×4×4 k-mesh, 576-point k-mesh for the density of states): 44 s on 16 vCPUs (Intel Xeon)."]}}